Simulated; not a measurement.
{"formula": "NaLuS2", "space_group": "R-3m", "property": "Seebeck coefficient against doping and temperature", "of": {"carriers": "electrons"}, "method": {"name": "Boltzmann equation at a constant relaxation time, on r²SCAN's bands with spin–orbit coupling", "program": "The DFT code and BoltzTraP2 26.3.1", "known_error": "In our only tests with gaps over 1 eV in r²SCAN, on three oxides and TiCoSb, whose gaps reach 2.2 eV, it fell short of all 14 measured coefficients, typically by a third."}, "notes": ["BoltzTraP2 interpolated the bands from 242 k-points that symmetry leaves distinct, and misses further points near the edges by about 1 meV.", "Each mass is that of one parabolic band with as many electrons and the same conductivity or Seebeck coefficient.", "The values without an axis are for grains of all orientations side by side.", "While one sign of carrier conducts, the coefficient depends on how the relaxation time changes with energy, and not on its length. The second set of values has scattering in proportion to the density of states, which in doped crystals missed measurements by more, nearly always falling short, and sometimes had the wrong sign.", "The highest power factor is sought among the dopings of 10¹⁷ to 10²¹ per cm³ that give the coefficient the carriers' own sign, and leave the Fermi level within 0.5 eV of the gap.", "Doping only moves the Fermi level in the static crystal's bands, which is crude at 10²¹ per cm³. Phonon drag and polarons are left out, and whether the crystal can be so doped or so heated isn't calculated.", "The remaining notes are on the crystal's structure and ground state.", "The gap in r²SCAN is typically 20 to 30% too narrow, by our tests."], "structure": {"cell": {"a": 3.886, "c": 19.825}, "sites": [["Na", "3a", 0, 0, 0], ["Lu", "3b", 0, 0, 0.5], ["S", "6c", 0, 0, 0.2414]], "relaxed_in": "r²SCAN", "starting_structure": "a measured one from the Crystallography Open Database"}, "values": {"net_doping_per_cm3": [1e+18, 1e+19, 1e+20, 1e+21], "seebeck_coefficient_microvolt_per_K": {"300 K": [-535, -338, -156, -43], "600 K": [-626, -429, -236, -84], "900 K": [-681, -483, -288, -120]}, "seebeck_coefficient_with_scattering_by_density_of_states_microvolt_per_K": {"300 K": [-484, -289, -117, -22], "600 K": [-575, -378, -189, -47], "900 K": [-627, -429, -236, -73]}, "seebeck_coefficient_by_axis_microvolt_per_K": {"a": {"300 K": [-536, -339, -157, -44], "600 K": [-628, -431, -238, -87], "900 K": [-685, -487, -292, -125]}, "c": {"300 K": [-532, -336, -153, -38], "600 K": [-620, -422, -229, -70], "900 K": [-667, -469, -274, -96]}}, "conductivity_over_relaxation_time_1e18_per_ohm_m_s": {"300 K": [0.053, 0.53, 5.2, 47], "600 K": [0.051, 0.51, 5.1, 46], "900 K": [0.049, 0.49, 4.9, 45]}, "conductivity_over_relaxation_time_by_axis_1e18_per_ohm_m_s": {"a": {"300 K": [0.061, 0.61, 6.0, 56], "600 K": [0.059, 0.59, 5.9, 55], "900 K": [0.057, 0.57, 5.7, 54]}, "c": {"300 K": [0.038, 0.38, 3.7, 30], "600 K": [0.035, 0.35, 3.4, 28], "900 K": [0.032, 0.32, 3.1, 26]}}, "fermi_level_above_the_conduction_band_bottom_eV": {"300 K": [-0.1, -0.03, 0.04, 0.25], "600 K": [-0.25, -0.13, 0.01, 0.23], "900 K": [-0.42, -0.24, -0.05, 0.22]}, "conductivity_mass_in_electron_masses": {"300 K": [0.53, 0.53, 0.54, 0.6], "600 K": [0.55, 0.55, 0.56, 0.61], "900 K": [0.58, 0.58, 0.58, 0.63]}, "seebeck_mass_in_electron_masses": {"300 K": [1.4, 1.4, 1.4, 1.4], "600 K": [1.4, 1.4, 1.4, 1.5], "900 K": [1.4, 1.4, 1.4, 1.5]}, "highest_power_factor_over_relaxation_time_1e10_W_per_m_K2_s": {"300 K": 13, "600 K": 36, "900 K": 65}, "doping_at_that_power_factor_per_cm3": {"300 K": 1e+20, "600 K": 4e+20, "900 K": 8e+20}, "seebeck_coefficient_at_that_power_factor_microvolt_per_K": {"300 K": -135, "600 K": -135, "900 K": -131}, "gap_of_these_bands_eV": 2.63}, "ground_state": {"method": "r²SCAN", "program": "dft", "energy_above_hull_meV_per_atom": 0, "magnetic_order": "none"}, "notes_on_the_results": {"notes": ["The bands have a gap of 2.63 eV, against a gap of 2.68 eV without spin–orbit coupling.", "Within 0.3 eV of their bottom, the conduction bands have minima at the zone-boundary point k = (0, 0.5, 1) (3 valleys). Here k is in the reciprocal axes of the conventional cell. Valleys with a barrier of under 15 meV between them count as one."]}, "run_times": {"this_property": ["r²SCAN+SOC single point with band energies, 2 runs (4 atoms, 108 k-points): 11 s (bands at 58 k-points) and 14 s (bands at 75 k-points) on 4 vCPUs (AMD EPYC).", "r²SCAN+SOC single point with band energies (4 atoms, 108 k-points, bands at 149 k-points): 8 s on 16 vCPUs (AMD EPYC).", "BoltzTraP2, band interpolation and Boltzmann transport (4 atoms, 4 bands, 242 irreducible k-points): 5 s on 4 vCPUs (AMD EPYC).", "BoltzTraP2, band interpolation and search for valleys (4 atoms, 4 bands, 242 irreducible k-points): 5 s on 4 vCPUs (AMD EPYC).", "Together these used 4.5 vCPU-minutes."]}}